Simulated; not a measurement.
{"material": "amorphous SiO₂/largely crystalline HfO₂ with an oxide layer of 75% Ti and 25% Pr", "family": "dipole layers between amorphous silica and largely crystalline hafnia", "design": {"dopant": "Ti", "codopant": "Pr", "share": 25}, "added_cations_1e14_per_cm2": {"Pr": 1.81, "Ti": 5.44}, "method": "Learned potentials made this structure. NEP89 quenched the two films, and PET-MAD relaxed them, and then, with every mass set to 25 u, melted the middle of the stack at 5000 K, held it at 3200 K for 4.5 ps, cooled it to 1400 K in 9 ps and then to 100 K, and relaxed it. r²SCAN in our DFT code at 500 eV (PAW, Γ point, dipole correction) then relaxed it for up to 12 steps, towards 0.12 eV/Å. Atoms tagged 0 stayed where the potentials put them, and those tagged 2 moved as one body. The undoped stacks' and crystalline oxides' values were calculated beforehand in our DFT code, with the same PAW files. A threshold shift is the vacuum step of a blank, which is the same stack with a layer of HfO₂, less this stack's. The learned potential is poor for open 4f shells, so it melted La in place of Pr, and only the DFT relaxation tells the two apart. There Pr is trivalent, with its 4f electrons held in the core, so their levels are left out of the gap.", "check_against_measurements": "This method missed its check: for six elements, differences between mean shifts were 0.32 V off, where 0.25 was allowed and predicting no change gives 0.44. That supports a large change's direction, and not its size. The other quantities are unchecked. No measured shift was compared for Pr. Measured with Ti alone, in other stacks: about +0.25 V for 1 nm of its oxide (Maeng et al., Applied Physics Letters 96, 082905, 2010).", "limits": "There is no silicon channel, gate metal or fixed charge, and the layer was put at the interface by hand. The potentials have no explicit long-range electrostatics. PET-MAD's energies favour large dipoles more than r²SCAN's do, so it probably exaggerates differences between layers. The slab's free faces can set its gap. The melt's height is fixed by an assumed volume for each oxide, which the added thickness mostly repeats.", "note": "This is one small glass. Its step scatters from glass to glass by 0.6 to 1.2 V, depending on the layer, so only the mean of many is a prediction. A state's shares are as our DFT code divides it among the atoms, and another division would give other shares.", "caution": "Some of these results are doubtful; see the notes after them.", "zero_of_the_shifts": "The blank only adds HfO₂ to HfO₂, which should shift nothing, yet its vacuum step lies 0.26 ± 0.05 V from that of the stack with no layer, for an unknown cause. So the zero of these shifts is unsure by about that much, and those from the blank were mostly more negative than the measured ones. This layer's mean shift is negative from the blank and positive from the stack with no layer, so the calculation doesn't show which way it moves a threshold.", "threshold_shift_of_all_cells_V": {"mean": -0.144, "standard_error": 0.068, "cells": 127, "mean_from_the_stack_with_no_layer": 0.122}, "r2SCAN": {"vacuum_step_hafnia_less_silica_eV": -1.807, "slab_gap_eV": 3.171, "highest_filled_state_shares": {"O": 0.95, "Si": 0.02, "Hf": 0.01, "Ti": 0.02, "Pr": 0.01}, "lowest_empty_state_shares": {"O": 0.25, "Si": 0.0, "Hf": 0.08, "Ti": 0.67, "Pr": 0.01}, "threshold_shift_V": 0.345, "largest_force_left_eV_per_angstrom": 0.116, "dopants": {"Pr": {"effective_coordination_number": 4.46, "oxygen_bond_angstrom": 2.351, "share_of_its_oxygens_on_Si": 0.38, "share_of_its_oxygens_on_Hf": 0.62}, "Ti": {"effective_coordination_number": 4.48, "oxygen_bond_angstrom": 1.884, "share_of_its_oxygens_on_Si": 0.35, "share_of_its_oxygens_on_Hf": 0.58}}, "Si_O_Si_bridges": 40, "oxygens_on_one_Si": 16, "O_O_bonds": 0}, "structure_from_the_learned_potentials": {"cell_angstrom": [10.5, 10.5, 29.0], "elements": "O Si O O O O O O O O O O O Si Si Si O O Si Si O O O O Si Si O Si Si O Si O Si O O O O Si O Si Si O O O Si O O O O O Si O O O O O O O Si O Si O Si O O Si Si Si Si O O O Hf O O Hf Hf O O O O O O O O O O O O Hf O O O Hf O Hf O O O O O O Hf O Hf O O Hf Hf Hf O O Hf O O O Hf Hf O O O O Hf O Hf Hf O Hf O Hf O Hf O O Hf Hf O O O Hf O O O Hf O Ti Pr O O Ti Ti O O Pr O O Ti O O O O Ti Ti O O O O", "tags": "01100111000100001100110111110001100100111000001010010110000111100011001111121122222111212221111211212221112211212222112211212122112221122211121211111111111111111111111", "positions_angstrom": [[9.02, 7.674, 6.021], [7.937, 8.245, 12.013], [4.158, 8.399, 10.36], [6.569, 7.898, 8.63], [5.704, 0.952, 7.672], [4.676, 2.68, 15.744], [10.326, 5.141, 12.327], [2.602, 1.642, 9.782], [7.184, 9.766, 6.083], [5.627, 4.313, 5.454], [6.888, 3.154, 7.339], [1.384, 2.762, 11.745], [9.786, 10.264, 5.98], [10.114, 6.482, 6.359], [3.222, 9.884, 6.301], [6.782, 3.162, 5.711], [7.346, 2.428, 14.952], [10.383, 3.301, 15.867], [4.653, 4.762, 6.72], [9.652, 3.538, 5.995], [5.333, 5.914, 10.107], [0.509, 7.767, 12.686], [3.261, 10.345, 7.853], [5.727, 2.561, 9.75], [3.92, 5.718, 10.934], [2.702, 7.899, 9.679], [1.904, 9.411, 9.805], [7.939, 0.091, 17.039], [9.175, 4.836, 8.617], [6.327, 1.685, 5.22], [5.993, 0.391, 6.148], [7.442, 10.272, 9.964], [4.716, 8.068, 11.927], [0.166, 2.249, 5.854], [3.303, 5.57, 6.296], [8.534, 7.108, 12.98], [5.41, 5.811, 7.686], [2.508, 6.942, 6.713], [6.314, 8.302, 12.012], [5.71, 2.353, 11.384], [7.75, 8.833, 9.301], [2.224, 7.022, 8.305], [3.272, 8.268, 6.22], [9.987, 6.098, 7.951], [8.67, 9.215, 6.511], [1.891, 0.118, 5.679], [8.386, 7.898, 10.472], [4.352, 3.371, 7.557], [6.63, 1.119, 11.89], [10.084, 5.055, 5.548], [0.534, 0.724, 6.383], [9.74, 4.192, 9.989], [1.067, 7.062, 6.001], [3.874, 8.981, 12.955], [4.134, 2.03, 11.813], [8.748, 9.251, 8.133], [8.274, 3.358, 5.139], [9.363, 3.619, 7.578], [5.638, 2.512, 8.145], [3.412, 4.194, 10.757], [8.033, 0.529, 11.302], [4.372, 6.49, 12.298], [10.098, 6.519, 13.164], [4.597, 10.316, 5.58], [0.81, 0.624, 8.012], [6.348, 6.304, 8.886], [2.844, 2.698, 11.05], [4.384, 4.221, 15.415], [2.168, 0.381, 8.902], [7.698, 5.417, 8.881], [8.517, 9.769, 12.285], [2.53, 6.57, 10.607], [9.343, 5.674, 16.395], [7.846, 5.146, 14.942], [10.303, 7.614, 16.947], [1.915, 0.812, 23.428], [1.781, 4.623, 19.562], [7.138, 8.861, 20.263], [3.664, 7.211, 23.86], [3.664, 10.018, 23.801], [7.163, 10.02, 23.808], [7.166, 1.961, 23.859], [3.665, 4.768, 23.806], [0.279, 0.84, 19.663], [7.285, 3.513, 20.2], [4.947, 5.298, 16.517], [8.904, 4.815, 21.852], [7.051, 5.896, 19.878], [8.913, 7.536, 22.045], [8.914, 0.814, 23.431], [5.413, 10.063, 21.847], [8.646, 0.065, 15.61], [3.783, 0.672, 18.969], [5.488, 10.18, 19.761], [0.288, 0.716, 14.175], [1.915, 6.062, 23.433], [2.034, 6.607, 19.22], [2.066, 9.112, 14.682], [8.903, 10.063, 21.846], [0.127, 8.844, 20.138], [7.162, 4.77, 23.814], [5.413, 4.814, 21.851], [5.416, 0.813, 23.432], [3.665, 8.939, 20.222], [7.314, 2.47, 18.452], [8.98, 3.159, 13.199], [3.664, 1.959, 23.858], [0.165, 3.399, 22.333], [9.351, 1.94, 14.75], [9.03, 10.35, 19.742], [1.912, 4.81, 21.85], [2.252, 1.411, 16.497], [3.666, 8.648, 22.33], [1.915, 2.284, 22.041], [5.415, 7.536, 22.047], [1.912, 10.059, 21.845], [5.402, 4.598, 19.691], [8.915, 4.985, 19.658], [0.162, 10.018, 23.798], [0.165, 7.211, 23.858], [5.439, 8.81, 18.293], [7.538, 6.703, 16.869], [0.165, 8.648, 22.328], [5.454, 4.694, 14.262], [7.164, 3.404, 22.335], [1.931, 10.295, 19.752], [7.166, 7.212, 23.861], [3.665, 3.399, 22.332], [0.083, 3.808, 20.245], [7.033, 7.499, 18.705], [0.166, 1.959, 23.857], [8.913, 6.065, 23.436], [5.417, 2.286, 22.046], [9.071, 7.017, 19.278], [3.59, 7.758, 18.38], [5.416, 6.064, 23.436], [8.915, 2.287, 22.044], [0.163, 4.769, 23.804], [7.179, 0.886, 19.863], [4.32, 1.257, 16.982], [3.583, 3.873, 20.232], [1.914, 7.533, 22.043], [1.776, 9.041, 18.214], [7.164, 8.653, 22.332], [8.871, 1.174, 17.903], [7.181, 3.755, 13.81], [1.412, 9.736, 12.603], [5.557, 7.631, 14.839], [6.371, 3.623, 12.111], [0.303, 7.398, 18.643], [1.715, 3.152, 16.253], [8.26, 9.3, 18.001], [2.176, 3.712, 17.859], [0.664, 9.817, 16.141], [5.434, 3.033, 18.345], [2.77, 4.235, 15.176], [6.24, 6.141, 15.482], [8.336, 4.142, 17.879], [4.864, 6.337, 18.914], [4.387, 10.202, 15.808], [3.408, 7.699, 16.453], [3.919, 8.689, 14.993], [10.106, 3.443, 11.598], [9.224, 1.602, 11.159], [10.271, 6.175, 14.752], [0.054, 5.43, 18.242], [6.446, 0.749, 17.295]]}, "structure_after_r2SCAN": {"cell_angstrom": [10.5, 10.5, 29.0], "elements": "O Si O O O O O O O O O O O Si Si Si O O Si Si O O O O Si Si O Si Si O Si O Si O O O O Si O Si Si O O O Si O O O O O Si O O O O O O O Si O Si O Si O O Si Si Si Si O O O Hf O O Hf Hf O O O O O O O O O O O O Hf O O O Hf O Hf O O O O O O Hf O Hf O O Hf Hf Hf O O Hf O O O Hf Hf O O O O Hf O Hf Hf O Hf O Hf O Hf O O Hf Hf O O O Hf O O O Hf O Ti Pr O O Ti Ti O O Pr O O Ti O O O O Ti Ti O O O O", "tags": "01100111000100001100110111110001100100111000001010010110000111100011001111121122222111212221111211212221112211212222112211212122112221122211121211111111111111111111111", "positions_angstrom": [[9.02, 7.674, 6.021], [7.838, 8.256, 12.016], [4.135, 8.404, 10.31], [6.569, 7.898, 8.63], [5.704, 0.952, 7.672], [4.382, 2.788, 15.796], [10.316, 5.201, 12.393], [2.548, 1.649, 9.795], [7.184, 9.766, 6.083], [5.627, 4.313, 5.454], [6.888, 3.154, 7.339], [1.333, 2.803, 11.762], [9.786, 10.264, 5.98], [10.114, 6.482, 6.359], [3.222, 9.884, 6.301], [6.782, 3.162, 5.711], [7.092, 2.505, 14.782], [10.137, 3.047, 15.792], [4.653, 4.762, 6.72], [9.652, 3.538, 5.995], [5.318, 5.913, 10.102], [0.353, 7.8, 12.77], [3.261, 10.345, 7.853], [5.7, 2.565, 9.749], [3.898, 5.737, 10.924], [2.678, 7.901, 9.67], [1.875, 9.416, 9.804], [7.688, 0.338, 17.111], [9.175, 4.836, 8.617], [6.327, 1.685, 5.22], [5.993, 0.391, 6.148], [7.43, 10.301, 9.959], [4.623, 8.117, 11.907], [0.166, 2.249, 5.854], [3.303, 5.57, 6.296], [8.391, 7.086, 12.972], [5.41, 5.811, 7.686], [2.508, 6.942, 6.713], [6.222, 8.352, 12.005], [5.628, 2.382, 11.379], [7.732, 8.854, 9.297], [2.224, 7.022, 8.305], [3.272, 8.268, 6.22], [9.987, 6.098, 7.951], [8.67, 9.215, 6.511], [1.891, 0.118, 5.679], [8.348, 7.932, 10.49], [4.352, 3.371, 7.557], [6.582, 1.179, 11.887], [10.084, 5.055, 5.548], [0.534, 0.724, 6.383], [9.725, 4.221, 10.011], [1.067, 7.062, 6.001], [3.722, 9.047, 12.872], [4.064, 2.04, 11.809], [8.748, 9.251, 8.133], [8.274, 3.358, 5.139], [9.363, 3.619, 7.578], [5.638, 2.512, 8.145], [3.369, 4.214, 10.742], [7.976, 0.55, 11.319], [4.324, 6.533, 12.28], [9.961, 6.551, 13.242], [4.597, 10.316, 5.58], [0.81, 0.624, 8.012], [6.348, 6.304, 8.886], [2.785, 2.726, 11.051], [4.053, 4.302, 15.391], [2.168, 0.381, 8.902], [7.698, 5.417, 8.881], [8.41, 9.779, 12.321], [2.491, 6.588, 10.612], [8.933, 5.989, 16.477], [7.516, 5.294, 15.049], [9.901, 7.882, 16.963], [1.488, 1.07, 23.493], [1.36, 4.834, 19.543], [6.717, 9.091, 20.333], [3.237, 7.469, 23.924], [3.237, 10.276, 23.865], [6.736, 10.278, 23.873], [6.739, 2.219, 23.923], [3.238, 5.026, 23.87], [-0.102, 1.083, 19.828], [6.893, 3.764, 20.254], [4.537, 5.422, 16.49], [8.478, 5.073, 21.917], [6.628, 6.149, 19.899], [8.487, 7.794, 22.109], [8.487, 1.072, 23.495], [4.986, 10.321, 21.911], [8.493, 0.246, 15.733], [3.43, 0.878, 18.989], [5.083, 10.419, 19.854], [0.021, 0.694, 14.004], [1.488, 6.321, 23.497], [1.621, 6.834, 19.218], [1.9, 9.292, 14.59], [8.477, 10.322, 21.911], [-0.273, 9.081, 20.184], [6.736, 5.029, 23.878], [4.987, 5.073, 21.916], [4.989, 1.071, 23.496], [3.232, 9.174, 20.285], [6.942, 2.714, 18.504], [8.783, 3.367, 13.14], [3.238, 2.217, 23.923], [-0.262, 3.657, 22.397], [9.096, 1.93, 14.538], [8.644, 10.599, 19.823], [1.485, 5.068, 21.914], [1.989, 1.435, 16.518], [3.24, 8.907, 22.394], [1.488, 2.542, 22.105], [4.988, 7.794, 22.111], [1.485, 10.317, 21.91], [4.986, 4.832, 19.727], [8.498, 5.236, 19.712], [-0.264, 10.276, 23.862], [-0.261, 7.469, 23.923], [5.038, 9.071, 18.352], [7.119, 6.952, 16.907], [-0.262, 8.906, 22.393], [5.164, 4.757, 14.274], [6.738, 3.662, 22.4], [1.54, 10.53, 19.798], [6.739, 7.47, 23.925], [3.238, 3.658, 22.397], [-0.332, 4.086, 20.299], [6.638, 7.764, 18.744], [-0.26, 2.218, 23.922], [8.486, 6.323, 23.5], [4.99, 2.544, 22.111], [8.667, 7.261, 19.312], [3.194, 7.998, 18.41], [4.989, 6.322, 23.501], [8.488, 2.546, 22.109], [-0.263, 5.027, 23.868], [6.75, 1.121, 19.911], [4.055, 1.322, 16.963], [3.157, 4.128, 20.274], [1.488, 7.791, 22.107], [1.365, 9.285, 18.244], [6.737, 8.911, 22.397], [8.542, 1.404, 18.053], [6.961, 3.918, 13.781], [1.207, 9.792, 12.504], [5.248, 7.705, 14.784], [6.17, 3.708, 12.1], [-0.091, 7.664, 18.679], [1.408, 3.169, 16.246], [7.887, 9.538, 18.089], [1.676, 3.841, 17.874], [0.442, 9.946, 16.063], [5.07, 3.279, 18.396], [2.445, 4.258, 15.138], [5.878, 6.243, 15.518], [7.966, 4.384, 17.916], [4.428, 6.54, 18.898], [4.239, 10.349, 15.709], [3.096, 7.966, 16.483], [3.684, 8.843, 14.942], [10.059, 3.536, 11.65], [9.192, 1.599, 11.264], [10.01, 6.208, 14.844], [-0.359, 5.692, 18.263], [6.198, 1.025, 17.249]]}, "notes_on_the_results": {"known_limit": "Where our DFT code holds a lanthanide's 4f shell in the core, it uses pslibrary's PAW files with an added f projector. That projector was set by agreement with VASP, so a repeat in VASP isn't wholly independent. "}, "run_times": ["melt and quench of 2 cells with the learned potential PET-MAD, 64 runs (167 atoms): 2,218 to 6,392 s each on 4 vCPUs (AMD EPYC, Intel Xeon).", "r²SCAN relaxation in our DFT code, 128 runs (167 atoms): 130 to 1,013 s each on 16 vCPUs (AMD EPYC, Intel Xeon).", "HSE06 single point in our DFT code, 4 runs (167 atoms): 500 to 757 s each on 16 vCPUs (AMD EPYC)."]}